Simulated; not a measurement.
{"formula": "Ca4IrPt", "space_group": "C2/c", "property": "Bader charges", "method": {"name": "r²SCAN, with Bader's analysis of the density", "program": "our DFT code", "known_error": "In our tests on over 100 crystals, our DFT code's and VASP's mean charges of an element differed by 0.01 e in the median, and by about 0.3 e at most, in perchlorates, where our DFT code's match a calculation with all the electrons."}, "notes": ["A Bader charge is not an oxidation state: in a salt it's usually smaller, and in an alloy it also counts how the atoms share the space.", "Our own script averages the atoms' charges, and gives any maximum of the density on a bond between two like atoms of a non-metal or metalloid to those atoms.", "Electrons between the atoms, as in an electride, count as an atom's unless the density has a maximum there.", "The values leave out spin–orbit coupling."], "values": {"mean_charges_e": {"Ca": 1.22, "Ir": -2.28, "Pt": -2.6}, "mean_basin_volumes_Å3": {"Ca": 17.2, "Ir": 39.5, "Pt": 51.9}}, "structure": {"cell": {"a": 9.123, "b": 13.274, "c": 6.309, "beta": 123.05}, "sites": [["Ca", "8f", 0.1248, 0.1751, 0.0911], ["Ca", "8f", 0.1998, 0.4419, 0.2665], ["Ir", "4e", 0, 0.0026, 0.25], ["Pt", "4e", 0, 0.6374, 0.25]], "relaxed_in": "r²SCAN", "starting_structure": "a calculated one from the Alexandria database"}, "ground_state": {"method": "r²SCAN", "program": "our DFT code", "energy_above_hull_meV_per_atom": 12, "magnetic_order": "none"}, "run_times": {"this_property": ["Our DFT code, r²SCAN single point with Bader charges (12 atoms, 288 k-points): 17 s on 16 vCPUs (AMD EPYC)."]}}